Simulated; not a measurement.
{"material": "P-6m2 TaN(11-20) on R-3c Ni₃C(01-12)", "family": "joints between two conductors", "design": {"substrate": "Ni3C", "film": "TaN P-6m2", "fit": 1}, "method": "One abrupt interface between two stoichiometric slabs in vacuum, at 0 K, with the film strained to the substrate. Indices are on the axes of each space group's standard setting. Each crystal was relaxed beforehand in r²SCAN+rVV10 in VASP. The learned potential PET-MAD ranked its faces and endings, and with D3 chose the arrangement, and but for magnetic metals and some other magnets set the film's thinning and inner displacements and each slab's far face, which DFT holds as they are. r²SCAN+rVV10 in our DFT code (PAW, 480 eV, dipole correction) relaxed up to 6 Å on each side of the interface, and the same atoms of each slab alone, for up to three pairs of endings. The values are those of the pair with the highest work of separation less the cost of its two cuts, which is the potential's less what the bare slabs gain in DFT.", "check_against_measurements": {"summary": "The works were compared with published values for 30 pairs. The 6 pairs of solid elements, whose values rest on estimated surface energies, were 0.27 J/m² off (root mean square), but the 24 of a metal on a carbide, nitride or boride, mostly measured as liquid drops and then raised by 28% (the median by which the solid metals' calculated surface energies exceed their liquids' measured surface tensions), were 1.3 J/m² too high on average, and their differences hardly beat predicting none (1.15 against 1.26 J/m²). The work functions of 41 faces, nearly all of elements, were 0.31 eV off, and 0.11 eV too low on average. Works between other compounds, and the distance, are unchecked. About a fifth of the library was added after this comparison: most of its magnets, ordered alloys and semimetals, every crystal of over 24 atoms, and those with Pr, Nd or a noble gas.", "properties": {"work of separation": {"bar": "missed, with an error in a change of 1.18 J/m², against a bar of 0.45 and 1.44 for predicting no change", "least_change_taken_as_resolved": "1.45 J/m²"}, "contact potential": {"bar": "missed, with an error in a change of 0.41 eV, against a bar of 0.30 and 0.82 for predicting no change", "least_change_taken_as_resolved": "0.45 eV"}}}, "warnings": ["Nothing tests how far the two crystals would react in time, or whether this interface could be grown. Other faces, endings or oxygen contents can give very different values."], "caution": "Some of these results are doubtful; see the notes after them.", "substrate": {"formula": "Ni3C", "space_group": "R-3c", "lattice_lengths_A": [4.548, 4.548, 12.779], "face": "(01-12)", "cells_in_the_ending": 1, "outer_planes_before_relaxing": "Ni₂, Ni₂ at 1.1 Å, C₂ at 1.7 Å, Ni₂ at 2.3 Å", "on_the_relaxed_bare_face": "each element's outermost atom lies at a depth of 0.0 Å for Ni and 1.5 Å for C", "bare_work_function_eV": 4.59}, "film": {"formula": "TaN", "space_group": "P-6m2", "lattice_lengths_A": [2.931, 2.931, 2.881], "face": "(11-20)", "cells_in_the_ending": 1, "outer_planes_before_relaxing": "TaN, TaN at 1.5 Å, TaN at 2.9 Å", "on_the_relaxed_bare_face": "each element's outermost atom lies at a depth of 0.0 Å for Ta and 0.0 Å for N", "note": "The lattice lengths are the unstrained crystal's, and the bare levels the strained film's.", "bare_work_function_eV": 4.65}, "fit": "6 cells of TaN(11-20) on 4 of Ni₃C(01-12), with [1-10-3] along [01-1-1], in 91.0 Å² and 224 atoms; the film is strained by +4.0% and −0.3% in the plane and −0.6% along its normal", "values": {"work_of_separation_J_per_m2": 4.14, "shortest_distance_across_A": 1.84, "contact_potential_eV": 0.06}, "standard_errors": {}, "definitions": {"work_of_separation_J_per_m2": "The energy to part the interface into two relaxed slabs, with the film still strained.", "shortest_distance_across_A": "The shortest distance between an atom of the substrate and one of the film.", "contact_potential_eV": "The film's work function less the substrate's, on the bare faces that join."}, "search": ["the learned potential PET-MAD, with D3's dispersion, relaxed 32 placings of 2 pairs of endings, and has a work of separation of 4.33 J/m² for this one", "Ni₃C ends, before relaxing and in one cell of its face, in Ni₂, Ni₂ at 1.1 Å, C₂ at 1.7 Å, Ni₂ at 2.3 Å", "TaN ends, before relaxing and in one cell of its face, in TaN, TaN at 1.5 Å, TaN at 2.9 Å"], "other_endings": ["in the same DFT with Ni₃C ending in Ni₂, C₂ at 0.6 Å, Ni₂ at 1.2 Å, Ni₂ at 2.3 Å, which ranks 0.94 J/m² behind: contact potential −0.25 eV and work of separation 3.20 J/m², with a bare work function of 4.91 eV for Ni₃C and N–Ni nearest across (its joined cell's furthest atom, of Ni, moved 0.50 Å)"], "bonding": "shortest distance across 1.84 Å (N–Ni, the film's atom first); contacts within 1.17 times their covalent radii and 0.7 Å of both atoms' shortest: N–Ni 6.6 per nm² at 1.84–1.95 Å, Ta–Ni 13.2 per nm² at 2.31–3.12 Å, Ta–C 1.1 per nm² at 2.42 Å", "structure": {"cell_A": [[0.0, 10.008, 0.0], [-9.096, -5.004, 0.0], [0.0, 0.0, 38.4]], "symbols": "Ni Ni C C Ni Ni Ni Ni Ni Ni C C Ni Ni Ni Ni Ni Ni C C Ni Ni Ni Ni Ni Ni C C Ni Ni Ni Ni Ni Ni C C Ni Ni Ni Ni Ni Ni C C Ni Ni Ni Ni Ni Ni C C Ni Ni Ni Ni Ni Ni C C Ni Ni Ni Ni Ni Ni C C Ni Ni Ni Ni Ni Ni C C Ni Ni Ni Ni Ni Ni C C Ni Ni Ni Ni Ni Ni C C Ni Ni Ni Ni Ni Ni C C Ni Ni Ni Ni Ni Ni C C Ni Ni Ni Ni Ni Ni C C Ni Ni Ni Ni Ni Ni C C Ni Ni Ni Ni Ta N Ta N Ta N Ta N Ta N Ta N Ta N Ta N Ta N Ta N Ta N Ta N Ta N Ta N Ta N Ta N Ta N Ta N Ta N Ta N Ta N Ta N Ta N Ta N Ta N Ta N Ta N Ta N Ta N Ta N Ta N Ta N Ta N Ta N Ta N Ta N Ta N Ta N Ta N Ta N Ta N Ta N Ta N Ta N Ta N Ta N Ta N Ta N", "substrate_atoms": 128, "positions_from_the_learned_potential_A": [[-0.72, 0.15, 7.4], [-1.55, 2.64, 7.4], [-2.31, 4.29, 7.71], [-4.51, 1.79, 7.7], [-3.8, 3.38, 8.28], [-3.02, 0.88, 8.28], [-0.76, 1.56, 9.45], [-1.51, 4.06, 9.45], [-3.01, 2.21, 10.52], [-3.81, 4.71, 10.52], [-4.54, 1.32, 11.11], [-2.28, 3.82, 11.11], [-1.53, 0.43, 11.7], [-0.75, 2.93, 11.7], [-3.07, 3.59, 12.78], [-3.76, 1.09, 12.78], [-0.74, 4.26, 13.87], [-1.53, 1.76, 13.87], [-2.25, 3.37, 14.47], [-4.57, 0.85, 14.47], [-3.8, 2.45, 14.96], [-2.99, 5.0, 14.98], [-0.83, 0.62, 16.07], [-1.46, 3.17, 16.15], [-2.98, 1.35, 17.29], [-3.79, 3.71, 16.97], [-4.47, 0.43, 17.97], [-2.27, 2.97, 17.89], [-1.37, 4.54, 18.35], [-0.61, 2.0, 18.24], [-2.26, 2.79, 19.79], [-3.63, 0.6, 19.68], [-0.72, 5.15, 7.4], [-1.55, 7.65, 7.4], [-2.31, -0.71, 7.71], [-4.51, 6.79, 7.7], [-3.8, -1.62, 8.28], [-3.02, 5.88, 8.28], [-0.76, 6.56, 9.45], [-1.51, 9.06, 9.45], [-3.01, 7.22, 10.52], [-3.81, -0.29, 10.52], [-4.54, 6.33, 11.11], [-2.28, -1.18, 11.11], [-1.53, 5.43, 11.7], [-0.75, 7.93, 11.7], [-3.07, -1.41, 12.78], [-3.76, 6.09, 12.78], [-0.74, 9.27, 13.87], [-1.53, 6.76, 13.87], [-2.27, 8.37, 14.45], [-4.54, 5.88, 14.42], [-3.83, 7.49, 15.01], [-3.02, -0.02, 15.0], [-0.77, 5.65, 16.11], [-1.51, 8.12, 16.13], [-2.98, 6.31, 17.16], [-3.82, -1.08, 17.09], [-4.52, 5.35, 17.63], [-2.37, 7.97, 17.78], [-1.48, -0.51, 18.4], [-1.0, 7.03, 18.6], [-3.52, -1.91, 19.26], [-3.57, 4.68, 19.05], [-5.27, 5.15, 7.4], [-6.1, -2.36, 7.4], [-6.85, -0.71, 7.71], [-9.06, -3.22, 7.7], [-8.34, -1.62, 8.28], [-7.57, -4.12, 8.28], [-5.3, 6.56, 9.45], [-6.06, -0.94, 9.45], [-7.56, -2.79, 10.52], [-8.36, -0.29, 10.52], [-9.09, -3.68, 11.11], [-6.83, -1.18, 11.11], [-6.08, 5.43, 11.7], [-5.29, -2.08, 11.7], [-7.61, -1.41, 12.78], [-8.3, -3.92, 12.78], [-5.29, -0.74, 13.87], [-6.08, -3.24, 13.87], [-6.82, -1.64, 14.47], [-9.09, -4.11, 14.44], [-8.33, -2.54, 15.13], [-7.56, -0.02, 15.04], [-5.4, 5.63, 16.03], [-6.1, -1.75, 16.14], [-7.49, -3.6, 17.33], [-8.13, -1.2, 17.52], [-9.05, -4.63, 17.65], [-6.89, -2.24, 18.62], [-5.94, -0.56, 18.71], [-5.21, 7.05, 18.0], [-6.43, 6.41, 19.91], [-8.24, 5.01, 19.23], [-5.27, 0.15, 7.4], [-6.1, 2.64, 7.4], [-6.85, 4.29, 7.71], [-9.06, 1.79, 7.7], [-8.34, 3.38, 8.28], [-7.57, 0.88, 8.28], [-5.3, 1.56, 9.45], [-6.06, 4.06, 9.45], [-7.56, 2.21, 10.52], [-8.36, 4.71, 10.52], [-9.09, 1.32, 11.11], [-6.83, 3.82, 11.11], [-6.08, 0.43, 11.7], [-5.29, 2.93, 11.7], [-7.61, 3.59, 12.78], [-8.3, 1.09, 12.78], [-5.29, 4.26, 13.87], [-6.08, 1.76, 13.87], [-6.82, 3.38, 14.45], [-9.09, 0.86, 14.44], [-8.36, 2.48, 14.99], [-7.59, 4.98, 15.04], [-5.27, 0.69, 16.22], [-6.04, 3.11, 16.11], [-7.51, 1.3, 17.14], [-8.37, 3.72, 17.13], [-9.07, 0.52, 17.74], [-6.83, 2.9, 17.81], [-5.95, 4.44, 18.37], [-5.35, 1.98, 18.56], [-7.66, 2.81, 19.48], [-8.26, 0.48, 19.35], [-7.03, 4.73, 31.0], [-7.54, -3.29, 30.98], [-0.05, 0.92, 29.71], [-5.36, 5.5, 29.69], [-6.88, 4.68, 28.2], [-7.64, -3.24, 28.18], [-0.06, 0.93, 26.76], [-5.35, 5.51, 26.75], [-6.88, 4.68, 25.29], [-7.64, -3.24, 25.3], [-0.07, 0.93, 23.87], [-5.38, 5.52, 23.87], [-6.9, 4.7, 22.35], [-7.74, -3.24, 22.41], [-0.25, 1.03, 21.0], [-5.32, 5.49, 21.14], [-2.48, 2.23, 31.0], [-2.99, 4.21, 30.98], [-4.59, 3.43, 29.71], [-0.82, 3.0, 29.69], [-2.33, 2.18, 28.2], [-3.1, 4.26, 28.18], [-4.61, 3.43, 26.76], [-0.81, 3.01, 26.75], [-2.34, 2.18, 25.3], [-3.09, 4.26, 25.31], [-4.62, 3.44, 23.85], [-0.83, 3.02, 23.88], [-2.37, 2.2, 22.41], [-3.12, 4.28, 22.4], [-4.72, 3.46, 20.91], [-0.82, 3.02, 21.08], [-5.51, -2.78, 31.0], [-6.02, -0.79, 30.98], [-7.63, -1.58, 29.71], [-3.85, -2.0, 29.69], [-5.36, -2.82, 28.2], [-6.13, -0.74, 28.18], [-7.64, -1.57, 26.76], [-3.84, -2.0, 26.75], [-5.36, -2.82, 25.29], [-6.12, -0.75, 25.29], [-7.64, -1.58, 23.83], [-3.85, -2.0, 23.86], [-5.36, -2.83, 22.37], [-6.13, -0.78, 22.34], [-7.71, -1.57, 20.85], [-3.7, 7.95, 21.13], [-0.96, 4.73, 31.0], [-1.48, 6.72, 30.98], [-3.08, 5.93, 29.71], [-8.4, 0.5, 29.69], [-0.81, 4.68, 28.2], [-1.58, 6.76, 28.18], [-3.09, 5.93, 26.76], [-8.39, 0.5, 26.75], [-0.81, 4.68, 25.29], [-1.57, 6.76, 25.3], [-3.08, 5.94, 23.86], [-8.39, 0.51, 23.87], [-0.81, 4.68, 22.37], [-1.53, 6.77, 22.36], [-3.14, 5.97, 21.01], [-8.27, 0.44, 21.19], [-4.0, -0.28, 31.0], [-4.51, 1.71, 30.98], [-6.11, 0.92, 29.71], [-2.33, 0.5, 29.69], [-3.84, -0.32, 28.2], [-4.61, 1.76, 28.18], [-6.12, 0.93, 26.76], [-2.32, 0.5, 26.75], [-3.85, -0.32, 25.29], [-4.61, 1.75, 25.3], [-6.12, 0.92, 23.84], [-2.35, 0.51, 23.88], [-3.83, -0.33, 22.36], [-4.62, 1.77, 22.39], [-6.18, 0.94, 20.95], [-2.32, 0.46, 21.12], [-8.54, 2.23, 31.0], [-9.06, 4.21, 30.98], [-1.56, 8.43, 29.71], [-6.88, 3.0, 29.69], [-8.39, 2.18, 28.2], [-0.06, 9.27, 28.18], [-1.57, 8.44, 26.76], [-6.87, 3.01, 26.75], [-8.39, 2.18, 25.29], [-0.06, 9.26, 25.31], [-1.56, 8.43, 23.85], [-6.88, 3.02, 23.87], [-8.38, 2.18, 22.37], [-0.09, 9.3, 22.39], [-1.59, 8.46, 20.95], [-6.81, 2.95, 21.14]], "relaxed_positions_A": [[-0.72, 0.15, 7.4], [-1.55, 2.64, 7.4], [-2.31, 4.29, 7.71], [-4.51, 1.79, 7.7], [-3.8, 3.38, 8.28], [-3.02, 0.88, 8.28], [-0.76, 1.56, 9.45], [-1.51, 4.06, 9.45], [-3.01, 2.21, 10.52], [-3.81, 4.71, 10.52], [-4.54, 1.32, 11.11], [-2.28, 3.82, 11.11], [-1.53, 0.43, 11.7], [-0.75, 2.93, 11.7], [-3.07, 3.59, 12.78], [-3.76, 1.09, 12.78], [-0.74, 4.26, 13.87], [-1.53, 1.76, 13.87], [-2.25, 3.37, 14.47], [-4.58, 0.84, 14.48], [-3.81, 2.45, 14.92], [-2.97, 5.02, 14.95], [-0.85, 0.66, 16.07], [-1.48, 3.22, 16.16], [-3.03, 1.43, 17.28], [-3.8, 3.78, 16.85], [-4.46, 0.47, 18.01], [-2.39, 3.07, 17.96], [-1.39, 4.6, 18.35], [-0.7, 2.05, 18.19], [-2.16, 2.9, 19.87], [-3.59, 0.69, 19.73], [-0.72, 5.15, 7.4], [-1.55, 7.65, 7.4], [-2.31, -0.71, 7.71], [-4.51, 6.79, 7.7], [-3.8, -1.62, 8.28], [-3.02, 5.88, 8.28], [-0.76, 6.56, 9.45], [-1.51, 9.06, 9.45], [-3.01, 7.22, 10.52], [-3.81, -0.29, 10.52], [-4.54, 6.33, 11.11], [-2.28, -1.18, 11.11], [-1.53, 5.43, 11.7], [-0.75, 7.93, 11.7], [-3.07, -1.41, 12.78], [-3.76, 6.09, 12.78], [-0.74, 9.27, 13.87], [-1.53, 6.76, 13.87], [-2.28, 8.37, 14.45], [-4.55, 5.88, 14.43], [-3.84, 7.5, 15.02], [-3.02, -0.02, 15.01], [-0.78, 5.69, 16.12], [-1.53, 8.14, 16.13], [-3.01, 6.32, 17.2], [-3.82, -1.04, 17.11], [-4.55, 5.38, 17.66], [-2.39, 7.97, 17.8], [-1.54, -0.45, 18.37], [-0.93, 7.08, 18.53], [-3.5, -1.87, 19.29], [-3.64, 4.49, 18.99], [-5.27, 5.15, 7.4], [-6.1, -2.36, 7.4], [-6.85, -0.71, 7.71], [-9.06, -3.22, 7.7], [-8.34, -1.62, 8.28], [-7.57, -4.12, 8.28], [-5.3, 6.56, 9.45], [-6.06, -0.94, 9.45], [-7.56, -2.79, 10.52], [-8.36, -0.29, 10.52], [-9.09, -3.68, 11.11], [-6.83, -1.18, 11.11], [-6.08, 5.43, 11.7], [-5.29, -2.08, 11.7], [-7.61, -1.41, 12.78], [-8.3, -3.92, 12.78], [-5.29, -0.74, 13.87], [-6.08, -3.24, 13.87], [-6.82, -1.64, 14.48], [-9.09, -4.11, 14.44], [-8.33, -2.53, 15.14], [-7.55, -0.02, 15.03], [-5.42, 5.69, 16.05], [-6.09, -1.76, 16.16], [-7.53, -3.59, 17.36], [-8.12, -1.21, 17.52], [-9.1, -4.59, 17.69], [-6.9, -2.23, 18.7], [-5.95, -0.55, 18.71], [-5.24, 7.08, 18.06], [-6.5, 6.37, 19.96], [-8.31, 4.94, 19.24], [-5.27, 0.15, 7.4], [-6.1, 2.64, 7.4], [-6.85, 4.29, 7.71], [-9.06, 1.79, 7.7], [-8.34, 3.38, 8.28], [-7.57, 0.88, 8.28], [-5.3, 1.56, 9.45], [-6.06, 4.06, 9.45], [-7.56, 2.21, 10.52], [-8.36, 4.71, 10.52], [-9.09, 1.32, 11.11], [-6.83, 3.82, 11.11], [-6.08, 0.43, 11.7], [-5.29, 2.93, 11.7], [-7.61, 3.59, 12.78], [-8.3, 1.09, 12.78], [-5.29, 4.26, 13.87], [-6.08, 1.76, 13.87], [-6.83, 3.38, 14.44], [-9.09, 0.86, 14.45], [-8.37, 2.48, 14.99], [-7.58, 4.98, 15.04], [-5.28, 0.7, 16.23], [-6.05, 3.13, 16.12], [-7.52, 1.32, 17.14], [-8.38, 3.77, 17.12], [-9.05, 0.5, 17.73], [-6.86, 2.91, 17.8], [-6.02, 4.47, 18.33], [-5.38, 2.0, 18.56], [-7.65, 2.78, 19.52], [-8.3, 0.44, 19.36], [-7.03, 4.71, 31.01], [-7.54, -3.31, 30.98], [-0.05, 0.9, 29.72], [-5.37, 5.48, 29.7], [-6.88, 4.66, 28.21], [-7.65, -3.27, 28.19], [-0.06, 0.91, 26.77], [-5.36, 5.49, 26.76], [-6.88, 4.66, 25.3], [-7.64, -3.26, 25.32], [-0.07, 0.91, 23.89], [-5.38, 5.5, 23.86], [-6.88, 4.67, 22.36], [-7.69, -3.27, 22.44], [-0.21, 0.97, 21.05], [-5.29, 5.44, 21.14], [-2.48, 2.2, 31.01], [-3.0, 4.19, 30.98], [-4.6, 3.4, 29.72], [-0.82, 2.98, 29.7], [-2.33, 2.16, 28.21], [-3.1, 4.24, 28.19], [-4.61, 3.41, 26.77], [-0.81, 2.98, 26.76], [-2.34, 2.16, 25.32], [-3.1, 4.24, 25.32], [-4.62, 3.41, 23.86], [-0.84, 3.0, 23.88], [-2.35, 2.17, 22.41], [-3.11, 4.24, 22.42], [-4.69, 3.42, 20.95], [-0.73, 2.95, 21.13], [-5.52, -2.8, 31.01], [-6.03, -0.81, 30.98], [-7.63, -1.6, 29.72], [-3.85, -2.03, 29.7], [-5.36, -2.84, 28.21], [-6.13, -0.76, 28.19], [-7.64, -1.59, 26.77], [-3.84, -2.02, 26.76], [-5.36, -2.85, 25.3], [-6.12, -0.77, 25.31], [-7.63, -1.61, 23.86], [-3.84, -2.02, 23.86], [-5.35, -2.86, 22.37], [-6.11, -0.81, 22.35], [-7.67, -1.58, 20.91], [-3.68, 7.91, 21.14], [-0.97, 4.71, 31.01], [-1.48, 6.69, 30.98], [-3.08, 5.9, 29.72], [-8.4, 0.48, 29.7], [-0.82, 4.66, 28.21], [-1.58, 6.74, 28.19], [-3.09, 5.91, 26.77], [-8.39, 0.48, 26.76], [-0.81, 4.66, 25.3], [-1.57, 6.74, 25.31], [-3.08, 5.91, 23.86], [-8.4, 0.48, 23.87], [-0.79, 4.65, 22.37], [-1.52, 6.72, 22.36], [-3.14, 5.9, 20.97], [-8.25, 0.41, 21.2], [-4.0, -0.3, 31.01], [-4.51, 1.69, 30.98], [-6.11, 0.9, 29.72], [-2.34, 0.48, 29.7], [-3.85, -0.34, 28.21], [-4.62, 1.74, 28.19], [-6.13, 0.91, 26.77], [-2.33, 0.48, 26.76], [-3.84, -0.35, 25.3], [-4.61, 1.73, 25.32], [-6.11, 0.9, 23.86], [-2.34, 0.48, 23.88], [-3.81, -0.37, 22.36], [-4.61, 1.73, 22.42], [-6.16, 0.91, 20.97], [-2.28, 0.42, 21.14], [-8.55, 2.2, 31.01], [-9.06, 4.19, 30.98], [-1.57, 8.41, 29.72], [-6.88, 2.98, 29.7], [-8.4, 2.16, 28.21], [-0.07, 9.24, 28.19], [-1.58, 8.41, 26.77], [-6.87, 2.98, 26.76], [-8.39, 2.15, 25.31], [-0.06, 9.24, 25.32], [-1.56, 8.41, 23.86], [-6.89, 2.99, 23.87], [-8.36, 2.15, 22.38], [-0.06, 9.25, 22.41], [-1.57, 8.42, 20.95], [-6.79, 2.91, 21.17]], "largest_force_eV_per_A": 0.06}, "notes_on_the_results": {"warnings": ["The joined cell has rearranged, moving an atom of Ni in Ni₃C by 1.8 Å, and another search could end elsewhere."]}, "run_times": ["structure search with the learned potential PET-MAD and D3 (224 atoms): 435 s on 16 vCPUs (AMD EPYC).", "r²SCAN+rVV10 relaxation of a slab in our DFT code, 5 runs (96 to 224 atoms): 92 to 894 s each on 16 vCPUs (AMD EPYC, Intel Xeon).", "r²SCAN+rVV10 single point of a slab in our DFT code, 2 runs (224 atoms): 372 to 469 s each on 60 vCPUs (AMD EPYC, Intel Xeon).", "r²SCAN+rVV10 single point of a slab in our DFT code, 3 runs (96 to 128 atoms): 81 to 858 s each on 16 vCPUs (AMD EPYC, Intel Xeon)."]}